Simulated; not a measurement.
{"formula": "LaBiSnO6", "space_group": "P-31c", "property": "relaxed structure and formation energy", "method": {"name": "r²SCAN", "program": "dft", "known_error": "On oxides and halides in our tests, it missed measured formation enthalpies by 0.07 eV per atom and volumes by 1% on average. Its competing phases and elements may have used any of our builds. Put on one zero, their energies agreed within 0.13 meV per atom in nine of ten, but about one magnetic run in fifty ended in another state."}, "notes": ["A learned potential took the relaxation's first steps, and DFT finished it. No distortion of lower symmetry was looked for, except any that an order of spins or orbitals brings, so the crystal may be unstable against one.", "The values with spin–orbit coupling rest on a further run, with no atom moved. All the others leave it out. In our tests on four compounds of Pb, formation energies lay 0.12 eV per atom below measured enthalpies on average without the coupling, and 0.03 below with it.", "The hull is built from a list of measured and predicted phases of these elements, in the same method. Most of those were relaxed by a learned potential and then loosely by DFT, which in a few left the potential's cell as it was.", "Without spin–orbit coupling, which lowers free atoms of Tl, Pb, Bi and Po, the cohesive energy is too high.", "Our list of phases has no other structure of this formula, so none was compared.", "The gap in r²SCAN is typically 20 to 30% too narrow, by our tests."], "values": {"formation_energy_eV_per_atom": -2.052, "energy_above_hull_meV_per_atom": 36, "cohesive_energy_eV_per_atom": 5.0, "band_gap_eV": 2.61, "gap_is_direct": false, "least_direct_gap_eV": 2.77, "density_g_per_cm3": 6.92, "volume_Å3_per_atom": 15.0, "magnetic_order": "none", "formation_energy_with_spin_orbit_eV_per_atom": -1.998, "band_gap_with_spin_orbit_eV": 2.63, "least_direct_gap_with_spin_orbit_eV": 2.78, "dimensions_of_bonding": 3, "is_polar": false, "nearest_neighbours_Å": {"Sn–O": 2.07, "Bi–O": 2.11, "La–O": 2.47}, "neighbours": {"La": "6 O at 2.47 Å [LaO₆ octahedron]", "Bi": "6 O at 2.11 Å [BiO₆ octahedron, angles 81 to 93°]", "Sn": "6 O at 2.07 Å [SnO₆ octahedron, angles 83 to 93°]", "O": "1 Sn at 2.07 Å, 1 Bi at 2.11 Å (Sn–O–Bi 98°) and 1 La at 2.47 Å"}, "shortest_distances_of_other_pairs_Å": {"Bi–Sn": 3.16}, "lowest_mixture_of_other_formulas": [{"formula": "La2Sn2O7", "space_group": "Fd-3m", "share_of_atoms": 0.611, "formation_energy_eV_per_atom": -2.813, "structure_is_from": "the Materials Project"}, {"formula": "BiO2", "space_group": "C2/c", "share_of_atoms": 0.333, "formation_energy_eV_per_atom": -1.1, "structure_is_from": "the Materials Project"}, {"formula": "O2", "space_group": "C2/m", "share_of_atoms": 0.056, "formation_energy_eV_per_atom": -0.028, "structure_is_from": "the Materials Project"}], "energy_above_that_mixture_meV_per_atom": 36}, "structure": {"cell": {"a": 5.469, "c": 10.428}, "sites": [["La", "2b", 0, 0, 0], ["Bi", "2c", "1/3", "2/3", 0.25], ["Sn", "2d", "2/3", "1/3", 0.25], ["O", "12i", 0.0045, 0.3656, 0.64]], "relaxed_in": "r²SCAN", "before_relaxation": {"source": "a calculated one from the Alexandria database", "space_group": "P-31c", "cell": {"a": 5.539, "c": 10.478}, "sites": [["La", "2b", 0, 0, 0], ["Bi", "2c", "1/3", "2/3", 0.25], ["Sn", "2d", "2/3", "1/3", 0.25], ["O", "12i", 0.0058, 0.3637, 0.6386]]}}, "notes_on_the_results": {"notes": ["Through its 6 O, La shares corners with 6 Bi and 6 Sn. Through its 6 O, Bi shares edges with 3 Sn, and corners with 6 La. Through its 6 O, Sn shares edges with 3 Bi, and corners with 6 La.", "The formation energy is relative to double hcp La, rhombohedral Bi, grey Sn and O₂ molecules.", "No moments survive from a start with parallel spins.", "The band gap is indirect, from a point near k = (0.19, 0.15, 0.24) to Γ. The least direct gap lies at Γ. Here k is in the reciprocal axes of the conventional cell."]}, "run_times": {"relaxation_and_ground_state": ["The learned potential PET-MAD, first guess at the structure, which DFT may not use (18 atoms): 8 s on 4 vCPUs (Intel Xeon).", "r²SCAN single point, 3 runs (18 atoms): from 8 s (32 k-points) to 18 s (196 k-points) on 4 vCPUs (AMD EPYC), summing to 40 s.", "r²SCAN relaxation (18 atoms, 48 k-points, 4 steps): 15 s on 4 vCPUs (AMD EPYC).", "r²SCAN single point with band energies, 2 runs (18 atoms, 48 k-points): 16 s (bands at 36 k-points) and 16 s (bands at 27 k-points) on 4 vCPUs (AMD EPYC).", "r²SCAN+SOC single point with band energies (18 atoms, 32 k-points, bands at 10 k-points): 15 s on 16 vCPUs (AMD EPYC).", "Together these used 10 vCPU-minutes."]}}